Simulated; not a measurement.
{"material": "amorphous Ga₁₃In₈Se₇₉", "family": "infrared chalcogenide glasses", "design": {"base": "Se", "second": "Ga", "second_percent": 13, "third": "In", "third_percent": 8, "fourth": null, "fourth_percent": 0}, "nominal_atomic_percent": {"Ga": 13.0, "In": 8.0, "Se": 79.0}, "method": "One cell of this glass. A learned potential (a NEP) made a melt of about 100 atoms at 1400 K. The DFT code then cooled it on r²SCAN+rVV10's own forces, from 1200 to 300 K at 14 K/ps under 0.3 GPa, at Γ, with large-core PAW datasets, a cutoff of 300 eV, a smearing of 0.15 eV, steps of 10 fs and a loose convergence of the electrons. It then relaxed the atoms and the volume at 0 K, with its usual datasets. One cell's values scatter about the glass's. The load was chosen to bring six trial glasses near their measured densities when a learned potential cooled them. So fast a quench leaves more disorder than a real glass has, and the composition may really crystallise or unmix. The DFT code calculated the cells in r²SCAN+rVV10 at Γ, without spin. A cell counts as relaxed if no force is over 0.15 eV/Å. A learned potential proposes how the ions follow a strain or a field, and directions in which it slides are pinned. That can leave one cell's modulus a fifth too high. The moduli are Voigt's averages, an upper bound. Neighbours are counted within 0.4 Å of the sum of their covalent radii but not across four-membered rings, and their means are over the atoms. The mean bond length averages each kind of bond's median. The formation energy is from the elements' crystals, in the same build and at the same cutoff but on their own k-meshes, with no correction. The electrons' responses are plain r²SCAN's. ε∞ and the Born charges are by perturbation theory, on a shifted 2×2×2 mesh. The spectrum is the DFT code's, of independent electrons on a 2×2×2 mesh, with the empty bands raised by HSE06's shift. Tauc's line is fitted where α is 100,000 to 400,000 per cm. The index is at 1550 nm, from that spectrum alone. The index leaves out the defects' absorption, below the Tauc gap or under 0.25 eV in r²SCAN. From that cut up to the foot of the range of Tauc's fit, or to 0.2 eV above the cut if that is higher, ε₂ is capped by a curve of Tauc's form, (1 − cut/E)², which is scaled to meet the spectrum there, so that ε₂ falls to zero with no step. That shape is a choice. The cut, and the share of ε₂ that the cap keeps, are the whole glass's. A nearly gapless cell's index can be a fifth from the others'.", "check_against_measurements": "None of these values has been checked against measurements.", "atoms_in_the_cell": {"Ga": 12, "In": 8, "Se": 77}, "density_g_per_cm3": 4.571, "youngs_modulus_gpa": null, "mean_coordination": 2.68, "mean_bond_length_angstrom": 2.464, "formation_energy_ev_per_atom": -0.245, "static_dielectric_constant": 11.168, "refractive_index": 2.679, "tauc_gap_ev": 1.448, "bulk_modulus_gpa": null, "shear_modulus_gpa": null, "electronic_dielectric_constant": 7.464, "hse06_gap_between_levels_at_gamma_ev": 1.53, "failures": [], "structure_relaxed_by_dft": {"cubic_cell_side_angstrom": 14.172, "positions_angstrom": {"Ga": [[11.246, 7.312, 12.474], [2.298, 11.989, 10.77], [9.301, 4.322, 10.355], [1.706, 6.732, 6.76], [2.89, 4.759, 9.031], [0.792, 12.761, 13.339], [12.483, 5.443, 1.067], [3.079, 9.859, 13.904], [2.041, 0.764, 5.094], [11.098, 2.741, 2.446], [0.351, 9.531, 4.921], [13.828, 9.744, 12.365]], "In": [[2.079, 1.857, 11.425], [2.032, 6.134, 13.232], [5.756, 10.754, 10.824], [12.424, 5.941, 8.981], [7.333, 6.959, 11.245], [0.673, 2.292, 1.066], [8.714, 4.456, 14.097], [5.509, 3.826, 11.154]], "Se": [[5.464, 1.753, 6.523], [0.677, 13.1, 4.45], [1.039, 10.513, 7.048], [9.183, 11.634, 1.544], [6.173, 8.351, 0.252], [7.286, 12.782, 7.106], [11.182, 12.707, 0.756], [13.957, 1.15, 10.439], [9.864, 6.723, 10.561], [6.981, 1.705, 14.021], [11.538, 5.786, 5.255], [12.226, 8.094, 7.562], [7.823, 6.214, 5.612], [0.633, 5.076, 8.155], [2.858, 4.103, 4.857], [2.3, 8.839, 7.965], [2.37, 3.406, 13.55], [13.226, 6.101, 11.554], [4.584, 11.583, 0.488], [9.476, 2.916, 12.217], [10.385, 6.48, 0.397], [7.215, 6.649, 3.403], [2.505, 10.132, 3.474], [5.293, 12.949, 9.536], [3.927, 10.848, 5.328], [4.421, 8.992, 6.462], [2.903, 13.635, 12.491], [14.059, 11.878, 11.145], [4.255, 14.141, 5.629], [2.115, 12.333, 2.746], [3.653, 2.504, 9.431], [5.945, 10.105, 1.753], [0.176, 6.79, 0.816], [6.318, 13.569, 2.538], [6.456, 5.459, 13.21], [10.06, 9.519, 2.053], [5.73, 4.964, 2.722], [6.837, 2.392, 4.787], [9.577, 4.62, 5.771], [7.177, 4.728, 9.313], [8.738, 12.749, 5.26], [3.144, 12.522, 8.642], [7.884, 11.006, 12.211], [8.298, 0.362, 8.426], [12.488, 4.574, 3.39], [12.65, 10.906, 4.33], [8.255, 8.893, 13.146], [0.575, 7.188, 4.74], [10.712, 9.546, 4.304], [5.368, 1.235, 1.565], [11.536, 9.602, 12.761], [5.774, 1.418, 12.049], [11.676, 0.676, 3.491], [0.705, 7.824, 11.241], [0.782, 10.486, 0.201], [3.304, 9.844, 11.454], [8.132, 0.436, 3.86], [1.042, 1.577, 7.071], [11.436, 9.549, 9.227], [3.701, 5.911, 11.01], [7.956, 8.791, 7.883], [12.428, 3.119, 0.354], [8.823, 3.306, 2.225], [9.463, 10.49, 8.318], [3.893, 5.694, 7.026], [14.112, 14.009, 0.937], [11.58, 1.409, 5.742], [6.131, 8.464, 9.46], [3.454, 7.699, 0.664], [10.75, 13.034, 10.961], [13.434, 2.773, 6.129], [8.482, 13.791, 10.589], [11.213, 3.557, 8.945], [12.231, 2.596, 11.011], [10.724, 14.071, 13.095], [3.552, 5.703, 3.313], [2.318, 2.293, 3.173]]}}, "notes_on_the_results": {"why_null": "Values of youngs_modulus_gpa, bulk_modulus_gpa and shear_modulus_gpa that aren't known to be sound are left out."}, "run_times": ["melt and quench on a learned NEP in LAMMPS, and an anneal on PET-MAD-S 1.6, of which only 4 hot melts are used here, 6 runs (97 to 103 atoms): 756 to 872 s each on 4 vCPUs (AMD EPYC, Intel Xeon).", "r²SCAN+rVV10 dynamics in the DFT code, for one of a quench's four stages, 16 runs (97 to 103 atoms): 190 to 252 s each on one H100.", "r²SCAN+rVV10 relaxation, 4 runs (97 to 103 atoms): 96 to 285 s each on 8 vCPUs (AMD EPYC, Intel Xeon).", "r²SCAN optical spectrum and HSE06 levels in the DFT code, 4 runs (97 to 103 atoms): 110 to 209 s each on 16 vCPUs (AMD EPYC, Intel Xeon).", "r²SCAN+rVV10 elastic constants in the DFT code, with the ions' moves proposed by the learned potential PET-MAD-S 1.6, 4 runs (97 to 103 atoms): 225 to 525 s each on 16 vCPUs (AMD EPYC, Intel Xeon).", "r²SCAN response to a field in the DFT code, 4 runs (97 to 103 atoms): 20 to 30 s each on one H100.", "r²SCAN+rVV10 force constants in the DFT code, along moves proposed by the learned potential PET-MAD-S 1.6, 4 runs (97 to 103 atoms): 152 to 225 s each on 16 vCPUs (AMD EPYC, Intel Xeon)."]}